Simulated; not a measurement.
{"property": "core-level binding energies and their shifts (XPS)", "surface": "β-Si₃N₄(0001) with 6.0 NH₂ and 6.0 NH per nm²", "species": "What this step leaves on the surface.", "step": "Next cycle's ligand exchange, on β-Si₃N₄(0001) with 6.0 NH₂ and 6.0 NH per nm²: first HfCl₄ binds at N–H and loses Cl as HCl; then NH₃ replaces the grafted group's Cl with NH₂, releasing HCl (three times); and in this step AlMe₃ monomer binds at the grafted group's N–H and loses Me as CH₄", "equation": "Hf–N–H* + AlMe₃ → Hf–N–AlMe₂* + CH₄", "notation": "A star marks what is bound to the surface. The atoms before a grafted atom count the surface's hydrogens that its ligands have taken, and it may be bonded to more. Me is methyl. AlMe₃ arrives as a monomer. Such compounds can form dimers or chains, and the energies leave out what it takes to part those.", "molecules": ["HfCl₄, hafnium tetrachloride", "NH₃, ammonia", "AlMe₃, trimethylaluminium (TMA)", "CH₄, methane"], "structure_from": "r²SCAN+rVV10 in our DFT code relaxed it, after a search with a learned potential. Nothing here shows that the step occurs, and the product may have lower forms.", "series": ["Core levels after a step on β-Si₃N₄(0001) with 6.0 NH₂ and 6.0 NH per nm²: first HfCl₄ binds at N–H and loses Cl as HCl; then NH₃ replaces the grafted group's Cl with NH₂, releasing HCl (three times); and in this step AlL₃ binds at the grafted group's N–H and loses L as HL, changing the ligand L", "Core levels after a step on β-Si₃N₄(0001) with 6.0 NH₂ and 6.0 NH per nm², at a grafted M–NH₂: AlMe₃ monomer binds at N–H and loses Me as CH₄, changing the hydroxide or amide that is grafted beneath"], "slab": "The slab was cut from the bulk crystal, with five atomic planes. Its lowest layers are held at the bulk's places, and their cut bonds are capped with H. Its top was annealed with the learned potential PET-MAD-S 1.6, and r²SCAN+rVV10 then chose among several forms. Here its cell has 45 Si, 72 N, 55 H, Hf, Al and 2 C in all, on 1.50 nm², which makes 0.67 of the added species per nm². The crystal's own narrow channels run straight through the slab, to its held back.", "definition": "A binding energy is the energy that takes one electron out of that atom's core shell, with the other electrons relaxed and the nuclei held, as in the main line of an X-ray photoelectron spectrum (XPS). It counts from the clean face's vacuum level, with the substrate's own lines held where they are on the clean face, as spectra are aligned in practice. A measured spectrum counts from the sample's Fermi level, and so lies several eV lower, so it's the distances between the lines here, the substrate's included, that compare with one. A shift is this line less the other, so that a positive one is a higher binding energy. Its initial-state part is the change in the depth of the shell's Kohn–Sham level without a hole, and its final-state part is the rest, which is negative where the hole is better screened. Satellites, multiplets and vibrations are left out.", "method": "Plane-wave PAW DFT in VASP 6.6.1, in r²SCAN, HSE06 and PBEsol, all on that one structure, with a cutoff of 450 eV, real-space projectors, Gaussian smearing of 0.05 eV, the Γ point, and the Coulomb kernel cut off across the vacuum. The PAW files are Si_GW, N_GW, H, Hf_sv_GW, Al_GW and C. Each energy is the difference of two self-consistent total energies, with and without the hole (ΔSCF). The hole is spherical and has no spin, and the rest of the core is frozen. The runs have no spin. The electron leaves the slab. Our own classical correction turns the thin slab, with a hole in every cell, into a thick solid with one hole. It treats the hole as a charge in a layered dielectric (after Komsa and Pasquarello, Phys. Rev. Lett. 110, 095505, 2013), whose permittivity is the slab's own answer to a field in r²SCAN. With a hole the bands' fillings are held, with few or no empty bands, so VASP's warnings of too few bands and of their order are expected. The energy is minimised until a step gains under 3 meV, or for at most 16 steps (twice, if those still gain over 30), in PBEsol from the ground state's orbitals, and then in each other functional from the last one's. That aims at the state which grows out of the ground state, though where the hole pulls an empty level down, electrons can drift into it. Charges are Bader's, from critic2, and count the hole's own. They're only a rough guide to a shift, since a hole makes its atom's basin swell, and the border between two atoms of one element moves easily. So a species' gain of Bader electrons overstates what the hole draws from the slab, most of all where its atom is bonded to the surface. A bond here is a distance within about 0.4 Å of the sum of two covalent radii. For H that is 0.3 Å, so a line's fragment may be named without an H that bridges to the surface.", "scale": "The calculation gives only differences, so each functional is made to match one measured line of each element, which no shift depends on: Hf 4f7/2 at 14.2 eV from the Fermi level in hafnium (as given by the X-Ray Data Booklet), with HSE06 made to match r²SCAN on HfCl4 gas instead; Al 2p3/2 at 72.7 eV from the Fermi level in aluminium (as given by Preobrajenski et al., 2021), with HSE06 made to match r²SCAN on AlCl3 gas instead; N 1s at 405.52 eV in NH3 gas (as given by Jana and Herbert, 2023); C 1s at 290.84 eV in CH4 gas (as given by Wang and Chong, 2025); Si 2p3/2 at 107.1 eV in SiH4 gas (our estimate from the 107.3 eV that Ozaki et al., 2016 give for Si 2p, which we take for the doublet's centre). ", "known_errors": "Our lab check was on OH, water and small molecules on oxides, half of them on TiO₂. r²SCAN missed 14 measured shifts between two lines of one element in one sample by 0.30 eV on average, or 11% of their mean size (HSE06 by 0.31 eV and PBEsol by 0.29 eV), and by 1.1 at most, and had the right sign in 14 of the 14 of 0.2 eV or more. It missed 4 distances between lines of unlike elements by 0.34 eV on average, or 0.16% (HSE06 by 0.26 eV and PBEsol by 0.53 eV), and by 0.5 at most. That met our own marks. It had no case like this one, with such a species on this sort of substrate, so these values' errors may be larger. A transition metal's own line in a compound is less sure: r²SCAN missed 6 measured shifts of Ti, Cr, Fe and Co between gases by 0.45 eV on average, or 18% (HSE06 by 0.30 eV). The scale of Hf and Al is set in a metallic crystal, and carries over to other materials less well. On such scales r²SCAN's binding energies of gases were off from measurements by -0.1 to +0.1 eV for Sn, -1.2 to -0.3 eV for Ti, -1.1 to -0.3 eV for Cr, +0.3 to +0.4 eV for Fe and +0.2 to +0.9 eV for Co (at most 0.3%), and no other element was tested. A distance between such a line and another element's has that error too, and shifts between like compounds should be surer. On the molecules by which we chose the PAW files, r²SCAN's shifts differed on average from those of all-electron PySCF, whose whole core relaxes, by 0.04 eV for Hf (2%; 3 molecules; 0.25 eV in the final-state part alone), 0.15 eV for Al (6%; 6 molecules; 0.09 eV in the final-state part alone), 0.04 eV for N (1%; 8 molecules; 0.02 eV in the final-state part alone), 0.05 eV for C (1%; 10 molecules; 0.03 eV in the final-state part alone) and 0.18 eV for Si (7%; 6 molecules; 0.11 eV in the final-state part alone). In tests on a few insulators and semiconductors, a line moved by 0.03 eV on average and 0.16 at most with the holes twice as far apart, at the same coverage (21 holes, in PBEsol); by 0.03 eV on average and 0.10 at most with a thicker slab (9 holes, in PBEsol); by 0.01 eV on average and 0.08 at most with a finer k-mesh (15 holes, in PBEsol); by 0.03 eV on average and 0.13 at most with a cutoff of 600 eV and exact projectors (9 holes, in r²SCAN). Between our thin slabs of one compound, the distance of the substrate's own lines from each other varies by up to about 0.4 eV (0.7 in SrTiO₃). No shift of a surface species from a free molecule was checked against measurements, and such a one also has the error of the face's vacuum level. The lines are for this coverage, and include the field of the species in the other cells. In three PBEsol tests outside metals, a quarter of the coverage moved a line by 0.14 to 0.37 eV, or 14 to 27% of the species' change to the vacuum level. A line also depends on its structure: bonds 0.02 Å shorter moved one molecule's Hf 4f by 0.22 eV.", "substrate": {"about": "Its own lines are of a hole on one atom near the clean slab's middle, which is only 4 Å under its outermost atoms, moved by their initial-state shifts to the mean of that element's atoms there.", "binding_energy_eV": {"Si 2p3/2": {"r²SCAN": 104.67, "HSE06": 104.68, "PBEsol": 104.55}, "N 1s": {"r²SCAN": 400.42, "HSE06": 400.44, "PBEsol": 400.55}}, "standard_deviation_of_those_atoms'_levels_in_r²SCAN_eV": {"Si": 0.05, "N": 0.1}, "electronic_permittivity_in_the_slab's_middle_in_r²SCAN": 4.1, "change_of_the_vacuum_level_from_the_clean_face's_in_r²SCAN_eV": 0.7}, "lines": [{"line": "Hf 4f7/2", "atom": "Hf1", "which_is": "Hf in C2H12AlHfN3, bonded to 3 N, and to 4 N of the surface", "atoms_like_it_with_itself": 1, "bond_lengths_ang": {"N": [2.2, 2.24, 2.29], "surface N": [2.11, 2.15, 2.42, 2.61]}, "height_over_the_clean_face's_outermost_heavy_atom_ang": 0.6, "binding_energy_eV": {"r²SCAN": 19.58, "HSE06": 19.53, "PBEsol": 19.19}, "shifts": [{"from": "free HfCl4's Hf bonded to 4 Cl", "eV": {"r²SCAN": -4.69, "HSE06": -4.74, "PBEsol": -4.69}, "initial-state_part_in_r²SCAN_eV": -3.4, "final-state_part_in_r²SCAN_eV": -1.29}], "in_r²SCAN": {"bader_charge_without_and_with_the_hole_e": [2.5, 2.53], "species'_gain_of_bader_electrons_with_the_hole": 0.58, "correction_for_the_hole's_images_already_included_eV": 2.24}}, {"line": "Al 2p3/2", "atom": "Al2", "which_is": "Al in C2H12AlHfN3, bonded to 2 N and 2 C", "atoms_like_it_with_itself": 1, "bond_lengths_ang": {"N": [1.94, 1.95], "C": [1.97, 1.99]}, "height_over_the_clean_face's_outermost_heavy_atom_ang": 3.1, "binding_energy_eV": {"r²SCAN": 76.78, "HSE06": 76.71, "PBEsol": 76.68}, "shifts": [{"from": "free AlMe3's Al bonded to 3 C", "eV": {"r²SCAN": -2.56, "HSE06": -2.59, "PBEsol": -2.64}, "initial-state_part_in_r²SCAN_eV": -1.35, "final-state_part_in_r²SCAN_eV": -1.21}], "in_r²SCAN": {"bader_charge_without_and_with_the_hole_e": [2.34, 2.49], "species'_gain_of_bader_electrons_with_the_hole": 0.16, "correction_for_the_hole's_images_already_included_eV": 2.56}}, {"line": "N 1s", "atom": "N3", "which_is": "N in C2H12AlHfN3, bonded to 2 H, Al and Hf", "atoms_like_it_with_itself": 2, "bond_lengths_ang": {"H": [1.01, 1.01], "Al": [1.94], "Hf": [2.29]}, "height_over_the_clean_face's_outermost_heavy_atom_ang": 2.3, "binding_energy_eV": {"r²SCAN": 402.2, "HSE06": 402.22, "PBEsol": 402.21}, "shifts": [{"from": "the substrate's own line", "eV": {"r²SCAN": 1.78, "HSE06": 1.78, "PBEsol": 1.66}, "initial-state_part_in_r²SCAN_eV": 0.87, "final-state_part_in_r²SCAN_eV": 0.91}, {"from": "free NH3's N bonded to 3 H", "eV": {"r²SCAN": -3.32, "HSE06": -3.3, "PBEsol": -3.31}, "initial-state_part_in_r²SCAN_eV": -0.84, "final-state_part_in_r²SCAN_eV": -2.48}], "in_r²SCAN": {"bader_charge_without_and_with_the_hole_e": [-1.55, -1.37], "species'_gain_of_bader_electrons_with_the_hole": 0.19, "range_of_the_like_atoms'_initial-state_shifts_from_this_one_eV": [0.0, 0.17], "correction_for_the_hole's_images_already_included_eV": 2.44}}, {"line": "C 1s", "atom": "C4", "which_is": "C in C2H12AlHfN3, bonded to 3 H and Al", "atoms_like_it_with_itself": 2, "bond_lengths_ang": {"H": [1.09, 1.1, 1.1], "Al": [1.97]}, "height_over_the_clean_face's_outermost_heavy_atom_ang": 4.9, "binding_energy_eV": {"r²SCAN": 287.44, "HSE06": 287.47, "PBEsol": 287.52}, "shifts": [{"from": "free AlMe3's C bonded to 3 H and Al", "eV": {"r²SCAN": -2.01, "HSE06": -2.0, "PBEsol": -2.02}, "initial-state_part_in_r²SCAN_eV": -1.18, "final-state_part_in_r²SCAN_eV": -0.83}], "in_r²SCAN": {"bader_charge_without_and_with_the_hole_e": [-0.65, -1.34], "species'_gain_of_bader_electrons_with_the_hole": 0.14, "range_of_the_like_atoms'_initial-state_shifts_from_this_one_eV": [0.0, 0.3], "correction_for_the_hole's_images_already_included_eV": 2.77}}, {"line": "N 1s", "atom": "N5", "which_is": "N in C2H12AlHfN3, bonded to 2 H and Hf", "atoms_like_it_with_itself": 1, "bond_lengths_ang": {"H": [1.01, 1.02], "Hf": [2.2]}, "hydrogen_bonds": ["accepted from N, 2.02 Å from the H"], "height_over_the_clean_face's_outermost_heavy_atom_ang": 2.1, "binding_energy_eV": {"r²SCAN": 400.88, "HSE06": 400.89, "PBEsol": 400.97}, "shifts": [{"from": "the substrate's own line", "eV": {"r²SCAN": 0.46, "HSE06": 0.45, "PBEsol": 0.42}, "initial-state_part_in_r²SCAN_eV": -0.27, "final-state_part_in_r²SCAN_eV": 0.73}, {"from": "free NH3's N bonded to 3 H", "eV": {"r²SCAN": -4.64, "HSE06": -4.63, "PBEsol": -4.55}, "initial-state_part_in_r²SCAN_eV": -1.99, "final-state_part_in_r²SCAN_eV": -2.65}], "in_r²SCAN": {"bader_charge_without_and_with_the_hole_e": [-1.39, -1.24], "species'_gain_of_bader_electrons_with_the_hole": 0.22, "correction_for_the_hole's_images_already_included_eV": 2.41}}, {"line": "N 1s", "atom": "N6", "which_is": "surface N bonded to 2 H and Si, and to Hf of the species", "atoms_like_it_with_itself": 1, "bond_lengths_ang": {"H": [1.01, 1.03], "Si": [1.76], "species Hf": [2.61]}, "hydrogen_bonds": ["donated to N, 2.02 Å from the H", "donated to N, 2.19 Å from the H"], "height_over_the_clean_face's_outermost_heavy_atom_ang": 0.0, "binding_energy_eV": {"r²SCAN": 401.96, "HSE06": 401.98, "PBEsol": 401.94}, "shifts": [{"from": "the substrate's own line", "eV": {"r²SCAN": 1.54, "HSE06": 1.54, "PBEsol": 1.39}, "initial-state_part_in_r²SCAN_eV": 0.96, "final-state_part_in_r²SCAN_eV": 0.58}], "in_r²SCAN": {"bader_charge_without_and_with_the_hole_e": [-1.7, -1.48], "correction_for_the_hole's_images_already_included_eV": 2.17}}, {"line": "N 1s", "atom": "N7", "which_is": "surface N bonded to 2 H and Si, and to Hf of the species", "atoms_like_it_with_itself": 1, "bond_lengths_ang": {"H": [1.01, 1.02], "Si": [1.77], "species Hf": [2.42]}, "hydrogen_bonds": ["donated to N, 2.13 Å from the H"], "height_over_the_clean_face's_outermost_heavy_atom_ang": 0.1, "binding_energy_eV": {"r²SCAN": 402.64, "HSE06": 402.67, "PBEsol": 402.6}, "shifts": [{"from": "the substrate's own line", "eV": {"r²SCAN": 2.22, "HSE06": 2.23, "PBEsol": 2.05}, "initial-state_part_in_r²SCAN_eV": 1.53, "final-state_part_in_r²SCAN_eV": 0.69}], "in_r²SCAN": {"bader_charge_without_and_with_the_hole_e": [-1.62, -1.44], "correction_for_the_hole's_images_already_included_eV": 2.16}}, {"line": "N 1s", "atom": "N8", "which_is": "surface N bonded to H and Si, and to Hf of the species", "atoms_like_it_with_itself": 1, "bond_lengths_ang": {"H": [1.02], "Si": [1.72], "species Hf": [2.15]}, "hydrogen_bonds": ["accepted from N, 2.14 Å from the H"], "height_over_the_clean_face's_outermost_heavy_atom_ang": -0.1, "binding_energy_eV": {"r²SCAN": 400.22, "HSE06": 400.23, "PBEsol": 400.36}, "shifts": [{"from": "the substrate's own line", "eV": {"r²SCAN": -0.2, "HSE06": -0.21, "PBEsol": -0.19}, "initial-state_part_in_r²SCAN_eV": -0.27, "final-state_part_in_r²SCAN_eV": 0.07}], "in_r²SCAN": {"bader_charge_without_and_with_the_hole_e": [-1.76, -1.44], "correction_for_the_hole's_images_already_included_eV": 2.19}}, {"line": "N 1s", "atom": "N9", "which_is": "surface N bonded to 2 Si, and to Hf of the species", "atoms_like_it_with_itself": 1, "bond_lengths_ang": {"Si": [1.67, 1.68], "species Hf": [2.11]}, "height_over_the_clean_face's_outermost_heavy_atom_ang": -1.5, "binding_energy_eV": {"r²SCAN": 399.57, "HSE06": 399.61, "PBEsol": 399.76}, "shifts": [{"from": "the substrate's own line", "eV": {"r²SCAN": -0.85, "HSE06": -0.82, "PBEsol": -0.79}, "initial-state_part_in_r²SCAN_eV": -0.77, "final-state_part_in_r²SCAN_eV": -0.08}], "in_r²SCAN": {"bader_charge_without_and_with_the_hole_e": [-2.15, -1.63], "correction_for_the_hole's_images_already_included_eV": 2.08}}], "agreement_of_the_functionals": {"shifts_whose_sign_they_agree_on": 11, "shifts_whose_sign_they_disagree_on": 0, "their_mean_span": "0.08 eV, or 3% of the shifts' mean size"}, "clean_face's_top_atoms'_binding_energies_in_r²SCAN_eV": ["N bonded to 2 H and Si, 0.0 Å deep: 402.16", "N bonded to H and 2 Si, 1.5 Å deep: 400.95", "N bonded to 3 Si, 1.2 Å deep: 400.59", "N bonded to 3 Si, 2.9 Å deep: 400.64"], "structure": {"about": "In Å, with z along the outward normal. The atoms with lines are numbered, and the rest of the species and the slab's nearest atoms follow.", "cell_ang": [[13.158, 0.0, 0.0], [-6.579, 11.395, 0.0], [0.0, 0.0, 25.0]], "atoms": ["Hf1 0.00 0.00 0.00", "Al2 -1.66 -0.45 2.55", "N3 -0.28 -1.51 1.69", "C4 -1.14 0.16 4.35", "N5 1.33 0.83 1.54", "N6 0.60 2.47 -0.59", "N7 2.13 -1.03 -0.50", "N8 -1.69 -1.16 -0.62", "N9 0.36 -0.06 -2.08", "H -1.22 1.87 1.70", "N -1.54 1.02 1.27", "H -2.39 1.26 0.77", "H 0.53 -1.63 2.29", "H -0.60 -2.43 1.40", "H 0.96 1.32 2.35", "H 2.09 0.27 1.92", "C -3.44 -1.33 2.38", "H -3.73 -1.80 3.32", "H -3.50 -2.12 1.62", "H -4.22 -0.60 2.14", "H -1.85 0.89 4.75", "H -1.12 -0.67 5.06", "H -0.15 0.62 4.38", "H 2.89 -0.79 0.11", "H -0.10 3.20 -0.49", "H 2.08 -2.05 -0.61", "H -2.36 -1.38 0.12", "H 1.16 2.38 0.26", "Si 2.02 -0.23 -2.08", "Si -0.65 -0.03 -3.43", "Si -2.15 -2.14 -1.96", "Si 1.62 2.66 -2.00", "H -3.14 0.21 -1.41", "H -5.40 -1.45 0.26", "H -4.35 1.78 -0.48", "N -4.00 2.73 -0.57", "H -3.96 -4.30 0.28", "H -0.04 -4.20 -0.46", "H -4.17 3.25 0.29", "N 2.71 1.33 -1.87", "N 2.52 -1.07 -3.49", "H -1.98 3.17 -1.40", "N -3.86 -2.43 -1.82", "N -1.67 -1.42 -3.46", "N -1.70 1.36 -3.36", "N 0.29 -0.04 -4.91", "N 0.70 2.75 -3.46"]}, "run_times": ["the ground state of a slab in VASP, in PBEsol and then r²SCAN and then HSE06, with its answer to a field (176 atoms): 1,630 s on 16 vCPUs (Intel Xeon).", "a core hole of a slab in VASP, in PBEsol and then r²SCAN and then HSE06, 9 runs (176 atoms): 1,001 to 1,981 s each on 16 vCPUs (AMD EPYC, Intel Xeon)."]}